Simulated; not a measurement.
{"formula": "BaMg2As2", "space_group": "P-3m1", "property": "core-level binding energy in X-ray photoemission", "of": {"line": "As 3d5/2"}, "method": {"name": "HSE06 without the valence electrons' spin–orbit coupling, with a core electron taken out of one atom in a supercell of 45 atoms, and the valence electrons relaxed (ΔSCF)", "program": "dft", "known_error": "In our tests without moments, this calculation in HSE06 put 15 measured lines of elements past Ti too low by 0.4 to 2.8 eV, so only differences between one element's crystals should be set against measurements."}, "notes": ["The hole leaves the supercell charged. The DFT code adds 0.25 eV for its periodic images, with the electrons' permittivity of 7.8 to 8.0 that it gives in r²SCAN.", "Counted from the valence band's top, an energy tells as much of that top as of the atom's charge, and a spectrum that is counted from the Fermi level would lie higher.", "The energies are the calculation's own, with no measured line to set their scale. In the supercell, the DFT code's search for a lower state of the electrons was off. Satellites, vibrations and surfaces are left out.", "The remaining notes are on the crystal's structure and ground state.", "The gap in r²SCAN+rVV10 is typically 20 to 30% too narrow, by our tests."], "structure": {"cell": {"a": 4.47, "c": 7.724}, "sites": [["Ba", "1a", 0, 0, 0], ["Mg", "2d", "1/3", "2/3", 0.3772], ["As", "2d", "1/3", "2/3", 0.7265]], "relaxed_in": "r²SCAN+rVV10", "starting_structure": "a calculated one from the Materials Project"}, "values": {"binding_energy_from_the_valence_band_top_eV": 39.01, "counted_from": "the valence band's top"}, "ground_state": {"method": "r²SCAN+rVV10", "program": "dft", "energy_above_hull_meV_per_atom": 0, "magnetic_order": "none"}, "notes_on_the_results": {"notes": ["The same calculation in plain r²SCAN gives 40.07 eV. Part of that difference is the core's own, and alike in all of the element's crystals."]}, "run_times": {"this_property": ["HSE06 single point (5 atoms, 81 k-points): 7 s on 16 vCPUs (AMD EPYC).", "r²SCAN DFPT permittivity and Born charges with their ground state (5 atoms, 196 k-points, 196-point k-mesh for the density and further k-points of its own for the field's response): 18 s on 16 vCPUs (AMD EPYC).", "pydefect, image-charge correction: 1 s on 4 vCPUs (Intel Xeon).", "HSE06 ΔSCF core-level binding energy from a ground state and a spin-polarised core-hole run (45 atoms, 9 k-points): 12 min on 32 vCPUs (AMD EPYC).", "r²SCAN+rVV10 single point (5 atoms, 81 k-points): 5 s on 4 vCPUs (AMD EPYC).", "r²SCAN single point (5 atoms, 81 k-points): 5 s on 4 vCPUs (Intel Xeon).", "r²SCAN ΔSCF core-level binding energy from a ground state and a spin-polarised core-hole run (45 atoms, 9 k-points): 41 s on 16 vCPUs (AMD EPYC).", "Together these used 6.9 vCPU-hours."]}}